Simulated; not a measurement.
{"formula": "Cs3AgPb2Br9", "space_group": "P-3m1", "property": "relaxed structure and formation energy", "method": {"name": "r²SCAN+rVV10", "program": "dft"}, "notes": ["A learned potential took the relaxation's first steps, and DFT finished it. No distortion of lower symmetry was looked for, except any that an order of spins or orbitals brings, so the crystal may be unstable against one.", "The values with spin–orbit coupling rest on a further run, with no atom moved. All the others leave it out. In our tests on four compounds of Pb, formation energies lay 0.12 eV per atom below measured enthalpies on average without the coupling, and 0.03 below with it.", "The hull is built from a list of measured and predicted phases of these elements, in the same method. Most of those were relaxed by a learned potential and then loosely by DFT, which in a few left the potential's cell as it was.", "In our tests the cohesive energies of 22 transition metals missed by 0.4 eV per atom on average, and a compound carries its elements' errors in proportion.", "Without spin–orbit coupling, which lowers free atoms of Tl, Pb, Bi and Po, the cohesive energy is too high.", "The states at the Fermi level are averaged over about 0.1 eV.", "A label such as Cs1 counts that element's sites, in the structure's order.", "The formation energy is relative to bcc Cs, fcc Ag, fcc Pb and solid Br₂.", "Our list of phases has no other structure of this formula, so none was compared."], "caution": "Some of these results are doubtful; see the notes after them.", "structure": {"cell": {"a": 8.027, "c": 9.845}, "sites": [["Cs", "1a", 0, 0, 0], ["Cs", "2d", "1/3", "2/3", 0.3375], ["Ag", "1b", 0, 0, 0.5], ["Pb", "2d", "1/3", "2/3", 0.8179], ["Br", "3e", 0.5, 0, 0], ["Br", "6i", 0.1606, 0.8394, 0.6597]], "relaxed_in": "r²SCAN+rVV10", "before_relaxation": {"source": "a calculated one from the Alexandria database", "space_group": "P-3m1", "cell": {"a": 8.193, "c": 10.054}, "sites": [["Cs", "1a", 0, 0, 0], ["Cs", "2d", "1/3", "2/3", 0.3379], ["Ag", "1b", 0, 0, 0.5], ["Pb", "2d", "1/3", "2/3", 0.8183], ["Br", "3e", 0.5, 0, 0], ["Br", "6i", 0.1612, 0.8388, 0.6598]]}}, "values": {"formation_energy_eV_per_atom": -1.335, "energy_above_hull_meV_per_atom": 27, "cohesive_energy_eV_per_atom": 3.0, "band_gap_eV": 0.0, "states_at_fermi_level_per_eV_per_atom": 0.32, "unenhanced_sommerfeld_coefficient_mJ_per_K2_per_mol_of_atoms": 0.76, "density_g_per_cm3": 4.96, "volume_Å3_per_atom": 36.62, "magnetic_order": "none", "formation_energy_with_spin_orbit_eV_per_atom": -1.301, "band_gap_with_spin_orbit_eV": 0.0, "states_at_fermi_level_with_spin_orbit_per_eV_per_atom": 0.32, "dimensions_of_bonding": 3, "is_polar": false, "nearest_neighbours_Å": {"Ag–Br": 2.73, "Pb–Br": 2.86, "Cs–Br": 3.98}, "neighbours": {"Cs1": "12 Br (6 at 4.01 and 6 at 4.03 Å) [CsBr₁₂ cuboctahedron]", "Cs2": "12 Br (3 at 3.98, 6 at 4.01 and 3 at 4.05 Å) [CsBr₁₂ cuboctahedron]", "Ag": "6 Br at 2.73 Å [AgBr₆ octahedron]", "Pb": "6 Br (3 at 2.86 and 3 at 2.93 Å) [PbBr₆ octahedron, angles 86 to 93°]", "Br1": "2 Pb at 2.93 Å (180° apart) and 4 Cs (2 at 4.01 and 2 at 4.05 Å)", "Br2": "1 Ag at 2.73 Å, 1 Pb at 2.86 Å (Ag–Br–Pb 178°) and 4 Cs (1 at 3.98, 2 at 4.01 and 1 at 4.03 Å)"}, "lowest_mixture_of_other_formulas": [{"formula": "CsPbBr3", "space_group": "Pnma", "share_of_atoms": 0.667, "formation_energy_eV_per_atom": -1.491, "structure_is_from": "the Materials Project"}, {"formula": "CsAgBr3", "space_group": "Pm-3m", "share_of_atoms": 0.333, "formation_energy_eV_per_atom": -1.103, "structure_is_from": "the Materials Project"}], "energy_above_that_mixture_meV_per_atom": 27}, "notes_on_the_results": {"notes": ["Through its 6 Br, Ag shares corners with 6 Pb. Through its 6 Br, Pb shares corners with 3 Ag and 3 Pb (Pb–Br–Pb 180°). That count leaves out Cs.", "No lower state came from starting with parallel spins.", "Its Fermi level lies about 0.3 eV below a gap of about 2.4 eV, with 1 hole between them for every 15 atoms.", "In our runs, under 1% of the halogen-rich crystals that began from a measured structure were metals without moments. So the real crystal may distort, split its valences or take moments, and have a gap, though HSE06 seldom opened one in such a metal's own structure."], "on_the_method": {"known_error": "On compounds with a large volume per atom in our tests, it missed measured formation enthalpies by 0.06 eV per atom and volumes by 1.7% on average. Its competing phases and elements may have used any of our builds. Put on one zero, their energies agreed within 0.13 meV per atom in nine of ten, but about one magnetic run in fifty ended in another state."}}, "run_times": {"relaxation_and_ground_state": ["The learned potential PET-MAD, first guess at the structure, which DFT may not use (15 atoms): 21 s on 4 vCPUs (AMD EPYC).", "r²SCAN+rVV10 single point, 4 runs (15 atoms): from 11 s (36 k-points, light settings) to 24 s (36 k-points, spin-polarised, light settings) on 4 vCPUs (Intel Xeon), summing to 79 s.", "r²SCAN+rVV10 relaxation, 2 runs (15 atoms): 7 s (144 k-points, 2 steps) and 11 s (100 k-points, 5 steps) on 16 vCPUs.", "r²SCAN+rVV10 single point with band energies (15 atoms, 100 k-points, bands at 78 k-points): 20 s on 16 vCPUs (Intel Xeon).", "r²SCAN+rVV10 single point with density of states (15 atoms, 36 k-points, 288-point k-mesh for the density of states): 8 s on 16 vCPUs (AMD EPYC).", "r²SCAN+rVV10+SOC single point with density of states (15 atoms, 36 k-points, 288-point k-mesh for the density of states): 51 s on 16 vCPUs (Intel Xeon).", "Together these used 33 vCPU-minutes."]}}